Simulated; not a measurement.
{"material": "monolayer SnS₂ on TaS₂", "family": "contacts to monolayer semiconductors", "design": {"channel": "SnS2", "contact": "TaS2", "face": null}, "system": "monolayer SnS₂ on TaS₂", "channel": "SnS₂", "contact": "TaS₂", "contact_structure": "2H", "contact_face": "(0001)", "method": "One unstrained sheet on a slab of the contact, relaxed in r²SCAN+rVV10 by our DFT code, with 0.1 eV of Gaussian smearing, from a structure that the learned potential PET-MAD had chosen and relaxed. The free sheet's HSE06 band edges, with spin–orbit shifts from r²SCAN in VASP, are placed by the electrostatic potential at the sheet's innermost atoms. The values are the cells' weighted mean.", "check_against_measurements": {"summary": "Against published spectra of 18 monolayers on clean conductors (such as those of Bruix et al.), hole barriers were 0.20 eV off (root mean square, and 0.64 at worst), and the change from one channel to another 0.13 eV off, while three monolayer transistors' electron barriers (Xing et al. and Liu et al.) were 0.16 to 0.63 eV under the calculated ones. The change from one contact to another is much less sure: in those spectra it was 0.23 eV off, no better than predicting no change (0.20), and in devices, mostly of thicker flakes that were calculated as one sheet, it was 0.34 eV off against 0.42, a gain that rests on one laboratory's series, with only 5 of 14 large calculated changes measured at half their size or more. One more measured contact gave no result, as its relaxation didn't settle. A later comparison, with one spectrum each of MoSSe, WSSe, PtTe₂, phosphorene, arsenene and PbI₂ (such as that of Sakano et al.), was worse: their hole barriers were 0.38 eV off (0.73 for phosphorene), and a change of channel 0.41 eV, against 0.73 for predicting none. Beyond those, only the dichalcogenides of Mo and W, PtSe₂, InSe and GaSe were compared. The other properties, the metallic compounds and most of the other contacts weren't.", "properties": {"electron barrier": {"bar": "missed, with an error of 0.23 eV in a change of contact in spectra, against 0.20 for predicting no change, though it met the bar in devices and, over all the spectra, for a change of channel", "least_change_taken_as_resolved": "0.45 eV"}, "hole barrier": {"bar": "missed, with an error of 0.23 eV in a change of contact in spectra, against 0.20 for predicting no change, though it met the bar in devices and, over all the spectra, for a change of channel", "least_change_taken_as_resolved": "0.45 eV"}}, "failed": {"a barrier's change between two contacts, against spectra": "an error in a change of 0.23 eV, against a bar of 0.40 and 0.20 for predicting no change, though it beat that against devices"}}, "limits": "This is an ideal, clean and static contact to an undoped sheet, unlike a metal that is evaporated straight onto one. The free sheet's edges are moved rigidly, which leaves out the contact's screening of the gap and the mixing of their states. Barriers read from transistors can be far lower. Only pure Fe, Co and Ni have spin, and no charge density wave is looked for, though a contact's free top layer can relax into one. The sheet can shift one thin slab's work function by up to about 0.3 eV.", "definitions": "The electron barrier is the sheet's conduction edge less the Fermi level, and the hole barrier the Fermi level less its valence edge. The spacing is between the two facing planes of atoms. The work of separation parts the two without letting either relax.", "free_sheet": {"structure": "1T", "lattice_A": [3.655, 3.655], "ionisation_energy_eV": 7.399, "electron_affinity_eV": 4.935}, "values": {"electron_barrier_eV": 1.094, "hole_barrier_eV": 1.37, "work_function_of_slab_underside_eV": 6.128, "vacuum_level_change_on_adding_sheet_eV": -0.096, "rigid_work_of_separation_J_per_m2": 0.242, "spacing_between_outer_planes_A": 3.314}, "cells": [{"contact_thickness": "2 layers", "contact_strains": [-0.0085, -0.0085], "area_A2": 150.42, "weight": 0.525, "values": {"electron_barrier_eV": 1.068, "hole_barrier_eV": 1.396, "work_function_of_slab_underside_eV": 6.108, "vacuum_level_change_on_adding_sheet_eV": -0.103, "rigid_work_of_separation_J_per_m2": 0.248, "spacing_between_outer_planes_A": 3.299}, "largest_force_eV_per_A": 0.036, "structure_from_learned_potential": {"cell_A": [[-3.655, 12.662, 0.0], [-9.138, -9.496, 0.0], [0.0, 0.0, 29.746]], "symbols": ["Sn", "S", "S", "Sn", "S", "S", "Sn", "S", "S", "Sn", "S", "S", "Sn", "S", "S", "Sn", "S", "S", "Sn", "S", "S", "Sn", "S", "S", "Sn", "S", "S", "Sn", "S", "S", "Sn", "S", "S", "Sn", "S", "S", "Sn", "S", "S", "S", "S", "S", "S", "S", "S", "S", "S", "S", "S", "S", "S", "S", "S", "S", "S", "Ta", "Ta", "Ta", "Ta", "Ta", "Ta", "Ta", "Ta", "Ta", "Ta", "Ta", "Ta", "Ta", "Ta", "Ta", "Ta", "S", "S", "S", "S", "S", "S", "S", "S", "S", "S", "S", "S", "S", "S", "S", "S", "S", "S", "S", "S", "S", "S", "S", "S", "S", "S", "S", "S", "S", "S", "S", "S", "Ta", "Ta", "Ta", "Ta", "Ta", "Ta", "Ta", "Ta", "Ta", "Ta", "Ta", "Ta", "Ta", "Ta", "Ta", "Ta", "S", "S", "S", "S", "S", "S", "S", "S", "S", "S", "S", "S", "S", "S", "S", "S"], "positions_A": [[-17.838, -8.305, 21.283], [-17.842, -6.184, 22.724], [-16.02, -7.252, 19.796], [-19.665, -5.14, 21.24], [-19.662, -3.034, 22.716], [-17.837, -4.087, 19.77], [-21.487, -1.978, 21.258], [-21.493, 0.127, 22.739], [-19.654, -0.911, 19.794], [-16.009, -5.139, 21.245], [-16.007, -3.029, 22.709], [-14.18, -4.089, 19.767], [-17.833, -1.974, 21.244], [-17.823, 0.132, 22.726], [-16.007, -0.916, 19.767], [-19.659, 1.191, 21.286], [-19.66, 3.306, 22.746], [-17.843, 2.259, 19.796], [-14.18, -1.977, 21.235], [-14.181, 0.133, 22.71], [-12.346, -0.933, 19.781], [-16.005, 1.192, 21.242], [-16.0, 3.301, 22.717], [-14.184, 2.245, 19.767], [-17.834, 4.36, 21.266], [-17.836, 6.472, 22.718], [-16.012, 5.416, 19.773], [-10.524, -1.98, 21.27], [-10.536, 0.135, 22.734], [-8.692, -0.923, 19.815], [-12.355, 1.188, 21.248], [-12.357, 3.303, 22.71], [-10.528, 2.231, 19.787], [-14.179, 4.356, 21.238], [-14.183, 6.46, 22.713], [-12.348, 5.412, 19.768], [-16.006, 7.52, 21.24], [-16.016, 9.624, 22.717], [-14.164, 8.574, 19.786], [-2.725, 9.519, 16.418], [-5.022, 7.14, 16.448], [-1.824, 6.36, 16.419], [-7.306, 4.746, 16.441], [-4.11, 3.962, 16.446], [-0.919, 3.181, 16.446], [-9.578, 2.376, 16.41], [-6.396, 1.573, 16.402], [-3.205, 0.791, 16.437], [0.006, 0.012, 16.446], [-8.678, -0.776, 16.375], [-5.502, -1.578, 16.401], [-2.29, -2.361, 16.445], [-7.784, -3.934, 16.41], [-4.584, -4.736, 16.44], [-6.856, -7.114, 16.448], [-3.204, 7.664, 14.864], [-5.482, 5.284, 14.884], [-2.288, 4.494, 14.876], [-7.761, 2.91, 14.849], [-4.565, 2.116, 14.863], [-1.372, 1.326, 14.883], [-10.054, 0.541, 14.829], [-6.852, -0.259, 14.817], [-3.657, -1.052, 14.863], [-4.116, 10.828, 14.875], [-9.146, -2.631, 14.83], [-5.946, -3.43, 14.849], [-6.401, 8.448, 14.884], [-8.23, -5.8, 14.874], [-8.682, 6.071, 14.882], [-10.966, 3.702, 14.873], [-2.76, 9.508, 13.291], [-5.037, 7.13, 13.314], [-1.847, 6.335, 13.291], [-7.308, 4.768, 13.308], [-4.116, 3.972, 13.312], [-0.92, 3.171, 13.314], [-9.599, 2.397, 13.285], [-6.389, 1.602, 13.277], [-3.194, 0.8, 13.306], [-0.006, 0.012, 13.314], [-8.69, -0.784, 13.257], [-5.475, -1.585, 13.277], [-2.287, -2.372, 13.311], [-7.772, -3.963, 13.285], [-4.565, -4.75, 13.308], [-6.854, -7.114, 13.314], [-10.509, -1.319, 10.129], [-3.655, 5.803, 10.129], [-9.595, -4.484, 10.129], [-5.94, 3.429, 10.129], [-2.741, 2.638, 10.129], [-8.681, -7.65, 10.129], [-8.224, 1.055, 10.129], [-5.026, 0.264, 10.129], [-1.828, -0.528, 10.129], [-11.422, 1.846, 10.129], [-7.31, -2.11, 10.129], [-4.112, -2.902, 10.129], [-4.569, 8.969, 10.129], [-6.397, -5.276, 10.129], [-6.854, 6.595, 10.129], [-9.138, 4.221, 10.129], [-3.198, 7.65, 8.57], [-5.483, 5.276, 8.57], [-2.284, 4.484, 8.57], [-7.767, 2.902, 8.57], [-4.569, 2.11, 8.57], [-1.371, 1.319, 8.57], [-10.052, 0.528, 8.57], [-6.854, -0.264, 8.57], [-3.655, -1.055, 8.57], [-4.112, 10.816, 8.57], [-9.138, -2.638, 8.57], [-5.94, -3.429, 8.57], [-6.397, 8.441, 8.57], [-8.224, -5.803, 8.57], [-8.681, 6.067, 8.57], [-10.966, 3.693, 8.57], [-10.509, -1.319, 7.0], [-3.655, 5.803, 7.0], [-9.595, -4.484, 7.0], [-5.94, 3.429, 7.0], [-2.741, 2.638, 7.0], [-8.681, -7.65, 7.0], [-8.224, 1.055, 7.0], [-5.026, 0.264, 7.0], [-1.828, -0.528, 7.0], [-11.422, 1.846, 7.0], [-7.31, -2.11, 7.0], [-4.112, -2.902, 7.0], [-4.569, 8.969, 7.0], [-6.397, -5.276, 7.0], [-6.854, 6.595, 7.0], [-9.138, 4.221, 7.0]]}, "structure_after_dft": {"cell_A": [[-3.655, 12.662, 0.0], [-9.138, -9.496, 0.0], [0.0, 0.0, 29.746]], "symbols": ["Sn", "S", "S", "Sn", "S", "S", "Sn", "S", "S", "Sn", "S", "S", "Sn", "S", "S", "Sn", "S", "S", "Sn", "S", "S", "Sn", "S", "S", "Sn", "S", "S", "Sn", "S", "S", "Sn", "S", "S", "Sn", "S", "S", "Sn", "S", "S", "S", "S", "S", "S", "S", "S", "S", "S", "S", "S", "S", "S", "S", "S", "S", "S", "Ta", "Ta", "Ta", "Ta", "Ta", "Ta", "Ta", "Ta", "Ta", "Ta", "Ta", "Ta", "Ta", "Ta", "Ta", "Ta", "S", "S", "S", "S", "S", "S", "S", "S", "S", "S", "S", "S", "S", "S", "S", "S", "S", "S", "S", "S", "S", "S", "S", "S", "S", "S", "S", "S", "S", "S", "S", "S", "Ta", "Ta", "Ta", "Ta", "Ta", "Ta", "Ta", "Ta", "Ta", "Ta", "Ta", "Ta", "Ta", "Ta", "Ta", "Ta", "S", "S", "S", "S", "S", "S", "S", "S", "S", "S", "S", "S", "S", "S", "S", "S"], "positions_A": [[-17.841, -8.305, 21.167], [-17.846, -6.187, 22.615], [-16.024, -7.245, 19.69], [-19.668, -5.142, 21.135], [-19.664, -3.033, 22.607], [-17.837, -4.084, 19.671], [-21.486, -1.979, 21.141], [-21.487, 0.124, 22.624], [-19.646, -0.912, 19.685], [-16.012, -5.139, 21.143], [-16.008, -3.03, 22.61], [-14.184, -4.087, 19.672], [-17.832, -1.973, 21.142], [-17.823, 0.137, 22.617], [-16.002, -0.918, 19.673], [-19.658, 1.192, 21.168], [-19.659, 3.307, 22.627], [-17.838, 2.261, 19.688], [-14.179, -1.979, 21.141], [-14.179, 0.136, 22.608], [-12.35, -0.939, 19.684], [-16.004, 1.194, 21.139], [-15.998, 3.306, 22.604], [-14.185, 2.242, 19.66], [-17.836, 4.362, 21.15], [-17.835, 6.469, 22.61], [-16.014, 5.42, 19.663], [-10.524, -1.983, 21.165], [-10.534, 0.134, 22.624], [-8.696, -0.924, 19.71], [-12.356, 1.187, 21.141], [-12.36, 3.304, 22.6], [-10.534, 2.232, 19.68], [-14.18, 4.356, 21.122], [-14.179, 6.457, 22.6], [-12.346, 5.409, 19.658], [-16.006, 7.518, 21.136], [-16.011, 9.619, 22.615], [-14.167, 8.572, 19.68], [-2.721, 9.502, 16.355], [-5.029, 7.126, 16.419], [-1.824, 6.356, 16.362], [-7.299, 4.742, 16.415], [-4.125, 3.964, 16.424], [-0.923, 3.191, 16.387], [-9.569, 2.36, 16.339], [-6.396, 1.551, 16.343], [-3.22, 0.772, 16.373], [0.022, -0.022, 16.393], [-8.674, -0.791, 16.317], [-5.51, -1.596, 16.337], [-2.293, -2.402, 16.423], [-7.787, -3.942, 16.338], [-4.576, -4.758, 16.419], [-6.828, -7.118, 16.421], [-3.265, 7.632, 14.814], [-5.478, 5.286, 14.834], [-2.341, 4.486, 14.832], [-7.727, 2.967, 14.806], [-4.555, 2.168, 14.823], [-1.353, 1.315, 14.849], [-10.064, 0.527, 14.776], [-6.843, -0.266, 14.765], [-3.614, -1.109, 14.823], [-4.168, 10.8, 14.831], [-9.164, -2.646, 14.776], [-5.886, -3.495, 14.805], [-6.41, 8.424, 14.834], [-8.196, -5.861, 14.829], [-8.658, 6.065, 14.833], [-10.965, 3.748, 14.83], [-2.756, 9.496, 13.257], [-5.044, 7.118, 13.246], [-1.847, 6.33, 13.25], [-7.299, 4.764, 13.242], [-4.125, 3.971, 13.242], [-0.924, 3.178, 13.293], [-9.585, 2.386, 13.264], [-6.384, 1.586, 13.246], [-3.204, 0.782, 13.296], [0.009, -0.015, 13.288], [-8.68, -0.794, 13.213], [-5.476, -1.602, 13.25], [-2.288, -2.404, 13.243], [-7.769, -3.97, 13.263], [-4.556, -4.77, 13.236], [-6.826, -7.118, 13.248], [-10.509, -1.319, 10.267], [-3.655, 5.803, 10.267], [-9.595, -4.484, 10.267], [-5.94, 3.429, 10.267], [-2.741, 2.638, 10.267], [-8.681, -7.65, 10.267], [-8.224, 1.055, 10.267], [-5.026, 0.264, 10.267], [-1.828, -0.528, 10.267], [-11.422, 1.846, 10.267], [-7.31, -2.11, 10.267], [-4.112, -2.902, 10.267], [-4.569, 8.969, 10.267], [-6.397, -5.276, 10.267], [-6.854, 6.595, 10.267], [-9.138, 4.221, 10.267], [-3.198, 7.65, 8.71], [-5.483, 5.276, 8.71], [-2.284, 4.484, 8.71], [-7.767, 2.902, 8.71], [-4.569, 2.11, 8.71], [-1.371, 1.319, 8.71], [-10.052, 0.528, 8.71], [-6.854, -0.264, 8.71], [-3.655, -1.055, 8.71], [-4.112, 10.816, 8.71], [-9.138, -2.638, 8.71], [-5.94, -3.429, 8.71], [-6.397, 8.441, 8.71], [-8.224, -5.803, 8.71], [-8.681, 6.067, 8.71], [-10.966, 3.693, 8.71], [-10.509, -1.319, 7.143], [-3.655, 5.803, 7.143], [-9.595, -4.484, 7.143], [-5.94, 3.429, 7.143], [-2.741, 2.638, 7.143], [-8.681, -7.65, 7.143], [-8.224, 1.055, 7.143], [-5.026, 0.264, 7.143], [-1.828, -0.528, 7.143], [-11.422, 1.846, 7.143], [-7.31, -2.11, 7.143], [-4.112, -2.902, 7.143], [-4.569, 8.969, 7.143], [-6.397, -5.276, 7.143], [-6.854, 6.595, 7.143], [-9.138, 4.221, 7.143]]}}, {"contact_thickness": "2 layers", "contact_strains": [0.0094, 0.0094], "area_A2": 185.13, "weight": 0.475, "values": {"electron_barrier_eV": 1.122, "hole_barrier_eV": 1.341, "work_function_of_slab_underside_eV": 6.149, "vacuum_level_change_on_adding_sheet_eV": -0.089, "rigid_work_of_separation_J_per_m2": 0.236, "spacing_between_outer_planes_A": 3.332}, "largest_force_eV_per_A": 0.038, "structure_from_learned_potential": {"cell_A": [[14.621, 0.0, 0.0], [-7.31, 12.662, 0.0], [0.0, 0.0, 29.585]], "symbols": ["Sn", "S", "S", "Sn", "S", "S", "Sn", "S", "S", "Sn", "S", "S", "Sn", "S", "S", "Sn", "S", "S", "Sn", "S", "S", "Sn", "S", "S", "Sn", "S", "S", "Sn", "S", "S", "Sn", "S", "S", "Sn", "S", "S", "Sn", "S", "S", "Sn", "S", "S", "Sn", "S", "S", "Sn", "S", "S", "S", "S", "S", "S", "S", "S", "S", "S", "S", "S", "S", "S", "S", "S", "S", "S", "S", "S", "S", "Ta", "Ta", "Ta", "Ta", "Ta", "Ta", "Ta", "Ta", "Ta", "Ta", "Ta", "Ta", "Ta", "Ta", "Ta", "Ta", "Ta", "Ta", "Ta", "S", "S", "S", "S", "S", "S", "S", "S", "S", "S", "S", "S", "S", "S", "S", "S", "S", "S", "S", "S", "S", "S", "S", "S", "S", "S", "S", "S", "S", "S", "S", "S", "S", "S", "S", "S", "S", "S", "Ta", "Ta", "Ta", "Ta", "Ta", "Ta", "Ta", "Ta", "Ta", "Ta", "Ta", "Ta", "Ta", "Ta", "Ta", "Ta", "Ta", "Ta", "Ta", "S", "S", "S", "S", "S", "S", "S", "S", "S", "S", "S", "S", "S", "S", "S", "S", "S", "S", "S"], "positions_A": [[5.289, 8.23, 21.105], [5.289, 10.345, 22.57], [7.116, 9.282, 19.649], [3.47, 11.398, 21.1], [3.469, 13.509, 22.571], [5.293, 12.452, 19.619], [1.639, 14.568, 21.107], [1.632, 16.676, 22.572], [3.465, 15.622, 19.631], [-0.191, 17.729, 21.094], [-0.195, 19.832, 22.574], [1.651, 18.792, 19.641], [8.95, 8.233, 21.123], [8.942, 10.348, 22.579], [10.774, 9.292, 19.64], [7.119, 11.401, 21.1], [7.118, 13.504, 22.57], [8.952, 12.451, 19.631], [5.292, 14.56, 21.099], [5.29, 16.666, 22.578], [7.13, 15.616, 19.648], [3.468, 17.729, 21.111], [3.469, 19.841, 22.584], [5.29, 18.778, 19.64], [12.604, 8.232, 21.109], [12.601, 10.337, 22.585], [14.437, 9.287, 19.641], [10.775, 11.395, 21.112], [10.778, 13.51, 22.572], [12.604, 12.436, 19.643], [8.953, 14.56, 21.106], [8.955, 16.673, 22.575], [10.777, 15.62, 19.625], [7.119, 17.729, 21.124], [7.115, 19.842, 22.584], [8.935, 18.792, 19.642], [16.257, 8.234, 21.113], [16.265, 10.344, 22.58], [18.082, 9.284, 19.631], [14.432, 11.396, 21.125], [14.426, 13.515, 22.577], [16.257, 12.46, 19.65], [12.604, 14.564, 21.097], [12.602, 16.674, 22.564], [14.429, 15.616, 19.626], [10.777, 17.727, 21.095], [10.776, 19.834, 22.572], [12.606, 18.781, 19.624], [-4.358, 11.326, 16.297], [-3.977, 7.99, 16.286], [-1.293, 10.0, 16.287], [1.401, 11.988, 16.278], [-0.894, 6.671, 16.286], [1.788, 8.661, 16.297], [4.487, 10.664, 16.304], [-0.521, 3.344, 16.278], [2.183, 5.324, 16.287], [4.869, 7.34, 16.295], [7.574, 9.33, 16.275], [-0.131, -0.0, 16.305], [2.557, 1.995, 16.297], [5.256, 4.0, 16.301], [7.939, 5.999, 16.288], [5.645, 0.678, 16.288], [8.341, 2.664, 16.295], [11.028, 4.673, 16.297], [11.412, 1.333, 16.304], [-3.211, 9.775, 14.743], [-2.823, 6.442, 14.743], [-0.131, 8.446, 14.744], [2.564, 10.437, 14.749], [0.256, 5.116, 14.739], [2.946, 7.112, 14.749], [5.637, 9.112, 14.748], [0.636, 1.775, 14.752], [3.334, 3.774, 14.75], [6.019, 5.777, 14.751], [8.721, 7.772, 14.738], [-6.284, 11.114, 14.748], [3.714, 0.445, 14.751], [6.412, 2.45, 14.75], [9.103, 4.444, 14.75], [-0.522, 11.775, 14.74], [9.491, 1.113, 14.75], [12.173, 3.111, 14.749], [5.255, 12.442, 14.76], [-4.362, 11.333, 13.201], [-3.975, 7.996, 13.195], [-1.284, 9.998, 13.196], [1.412, 11.996, 13.2], [-0.896, 6.668, 13.196], [1.797, 8.665, 13.201], [4.489, 10.668, 13.207], [-0.515, 3.331, 13.202], [2.184, 5.331, 13.2], [4.873, 7.333, 13.204], [7.566, 9.334, 13.199], [-0.133, 0.003, 13.208], [2.562, 1.999, 13.206], [5.257, 4.0, 13.204], [7.948, 5.995, 13.202], [5.64, 0.672, 13.202], [8.338, 2.666, 13.204], [11.028, 4.664, 13.202], [11.415, 1.331, 13.208], [-2.309, 11.551, 10.092], [-1.924, 8.219, 10.092], [0.77, 10.218, 10.092], [3.463, 12.218, 10.092], [1.154, 6.886, 10.092], [3.848, 8.886, 10.092], [6.541, 10.885, 10.092], [1.539, 3.554, 10.092], [4.232, 5.554, 10.092], [6.926, 7.553, 10.092], [-5.002, 9.552, 10.092], [1.924, 0.222, 10.092], [4.617, 2.221, 10.092], [7.31, 4.221, 10.092], [10.004, 6.22, 10.092], [7.695, 0.889, 10.092], [10.388, 2.888, 10.092], [-1.539, 4.887, 10.092], [13.466, 1.555, 10.092], [-3.078, 9.774, 8.552], [-2.693, 6.442, 8.552], [0.0, 8.441, 8.552], [2.693, 10.441, 8.552], [0.385, 5.109, 8.552], [3.078, 7.108, 8.552], [5.771, 9.108, 8.552], [0.77, 1.777, 8.552], [3.463, 3.776, 8.552], [6.156, 5.776, 8.552], [8.849, 7.775, 8.552], [-6.156, 11.107, 8.552], [3.848, 0.444, 8.552], [6.541, 2.444, 8.552], [9.234, 4.443, 8.552], [-0.385, 11.773, 8.552], [9.619, 1.111, 8.552], [12.312, 3.11, 8.552], [5.387, 12.44, 8.552], [-2.309, 11.551, 7.0], [-1.924, 8.219, 7.0], [0.77, 10.218, 7.0], [3.463, 12.218, 7.0], [1.154, 6.886, 7.0], [3.848, 8.886, 7.0], [6.541, 10.885, 7.0], [1.539, 3.554, 7.0], [4.232, 5.554, 7.0], [6.926, 7.553, 7.0], [-5.002, 9.552, 7.0], [1.924, 0.222, 7.0], [4.617, 2.221, 7.0], [7.31, 4.221, 7.0], [10.004, 6.22, 7.0], [7.695, 0.889, 7.0], [10.388, 2.888, 7.0], [-1.539, 4.887, 7.0], [13.466, 1.555, 7.0]]}, "structure_after_dft": {"cell_A": [[14.621, 0.0, 0.0], [-7.31, 12.662, 0.0], [0.0, 0.0, 29.585]], "symbols": ["Sn", "S", "S", "Sn", "S", "S", "Sn", "S", "S", "Sn", "S", "S", "Sn", "S", "S", "Sn", "S", "S", "Sn", "S", "S", "Sn", "S", "S", "Sn", "S", "S", "Sn", "S", "S", "Sn", "S", "S", "Sn", "S", "S", "Sn", "S", "S", "Sn", "S", "S", "Sn", "S", "S", "Sn", "S", "S", "S", "S", "S", "S", "S", "S", "S", "S", "S", "S", "S", "S", "S", "S", "S", "S", "S", "S", "S", "Ta", "Ta", "Ta", "Ta", "Ta", "Ta", "Ta", "Ta", "Ta", "Ta", "Ta", "Ta", "Ta", "Ta", "Ta", "Ta", "Ta", "Ta", "Ta", "S", "S", "S", "S", "S", "S", "S", "S", "S", "S", "S", "S", "S", "S", "S", "S", "S", "S", "S", "S", "S", "S", "S", "S", "S", "S", "S", "S", "S", "S", "S", "S", "S", "S", "S", "S", "S", "S", "Ta", "Ta", "Ta", "Ta", "Ta", "Ta", "Ta", "Ta", "Ta", "Ta", "Ta", "Ta", "Ta", "Ta", "Ta", "Ta", "Ta", "Ta", "Ta", "S", "S", "S", "S", "S", "S", "S", "S", "S", "S", "S", "S", "S", "S", "S", "S", "S", "S", "S"], "positions_A": [[5.292, 8.231, 21.047], [5.291, 10.345, 22.511], [7.113, 9.282, 19.586], [3.468, 11.396, 21.041], [3.47, 13.507, 22.511], [5.294, 12.452, 19.567], [1.638, 14.563, 21.047], [1.637, 16.672, 22.51], [3.463, 15.618, 19.573], [-0.191, 17.726, 21.044], [-0.188, 19.834, 22.512], [1.648, 18.785, 19.582], [8.95, 8.231, 21.049], [8.946, 10.343, 22.51], [10.775, 9.294, 19.576], [7.12, 11.398, 21.04], [7.12, 13.502, 22.511], [8.952, 12.453, 19.573], [5.292, 14.56, 21.041], [5.293, 16.669, 22.51], [7.127, 15.612, 19.588], [3.467, 17.727, 21.046], [3.47, 19.842, 22.513], [5.287, 18.778, 19.575], [12.604, 8.23, 21.039], [12.606, 10.336, 22.512], [14.44, 9.283, 19.577], [10.776, 11.396, 21.046], [10.777, 13.509, 22.51], [12.6, 12.442, 19.581], [8.95, 14.561, 21.048], [8.951, 16.675, 22.512], [10.778, 15.624, 19.576], [7.12, 17.729, 21.048], [7.116, 19.838, 22.513], [8.942, 18.789, 19.581], [16.259, 8.231, 21.046], [16.263, 10.342, 22.511], [18.088, 9.283, 19.573], [14.43, 11.395, 21.05], [14.428, 13.508, 22.512], [16.258, 12.46, 19.588], [12.604, 14.564, 21.043], [12.604, 16.672, 22.514], [14.427, 15.616, 19.575], [10.778, 17.726, 21.044], [10.778, 19.836, 22.51], [12.608, 18.777, 19.576], [-4.241, 11.31, 16.263], [-3.871, 8.0, 16.266], [-1.178, 9.989, 16.261], [1.511, 11.996, 16.193], [-0.801, 6.661, 16.264], [1.875, 8.658, 16.262], [4.59, 10.683, 16.27], [-0.406, 3.334, 16.191], [2.292, 5.317, 16.23], [4.995, 7.326, 16.245], [7.668, 9.327, 16.194], [-0.044, -0.013, 16.27], [2.662, 2.016, 16.246], [5.36, 3.996, 16.297], [8.041, 6.0, 16.223], [5.754, 0.677, 16.224], [8.427, 2.649, 16.25], [11.14, 4.688, 16.258], [11.535, 1.322, 16.273], [-3.088, 9.763, 14.703], [-2.722, 6.466, 14.703], [-0.041, 8.426, 14.703], [2.703, 10.387, 14.7], [0.354, 5.162, 14.692], [3.059, 7.145, 14.707], [5.672, 9.118, 14.698], [0.772, 1.706, 14.697], [3.491, 3.788, 14.702], [6.113, 5.718, 14.701], [8.876, 7.764, 14.692], [-6.152, 11.165, 14.701], [3.778, 0.429, 14.706], [6.48, 2.485, 14.702], [9.235, 4.41, 14.706], [-0.448, 11.735, 14.691], [9.64, 1.167, 14.698], [12.223, 3.097, 14.701], [5.361, 12.44, 14.705], [-4.242, 11.312, 13.154], [-3.866, 8.006, 13.139], [-1.176, 9.981, 13.142], [1.516, 12.001, 13.188], [-0.809, 6.662, 13.142], [1.878, 8.657, 13.156], [4.589, 10.685, 13.143], [-0.406, 3.327, 13.19], [2.292, 5.325, 13.171], [4.992, 7.318, 13.163], [7.66, 9.33, 13.189], [-0.044, -0.016, 13.142], [2.67, 2.018, 13.161], [5.361, 3.996, 13.119], [8.048, 5.995, 13.174], [5.746, 0.674, 13.175], [8.422, 2.654, 13.161], [11.139, 4.685, 13.159], [11.537, 1.322, 13.14], [-2.309, 11.551, 10.187], [-1.924, 8.219, 10.187], [0.77, 10.218, 10.187], [3.463, 12.218, 10.187], [1.154, 6.886, 10.187], [3.848, 8.886, 10.187], [6.541, 10.885, 10.187], [1.539, 3.554, 10.187], [4.232, 5.554, 10.187], [6.926, 7.553, 10.187], [-5.002, 9.552, 10.187], [1.924, 0.222, 10.187], [4.617, 2.221, 10.187], [7.31, 4.221, 10.187], [10.004, 6.22, 10.187], [7.695, 0.889, 10.187], [10.388, 2.888, 10.187], [-1.539, 4.887, 10.187], [13.466, 1.555, 10.187], [-3.078, 9.774, 8.647], [-2.693, 6.442, 8.647], [0.0, 8.441, 8.647], [2.693, 10.441, 8.647], [0.385, 5.109, 8.647], [3.078, 7.108, 8.647], [5.771, 9.108, 8.647], [0.77, 1.777, 8.647], [3.463, 3.776, 8.647], [6.156, 5.776, 8.647], [8.849, 7.775, 8.647], [-6.156, 11.107, 8.647], [3.848, 0.444, 8.647], [6.541, 2.444, 8.647], [9.234, 4.443, 8.647], [-0.385, 11.773, 8.647], [9.619, 1.111, 8.647], [12.312, 3.11, 8.647], [5.387, 12.44, 8.647], [-2.309, 11.551, 7.098], [-1.924, 8.219, 7.098], [0.77, 10.218, 7.098], [3.463, 12.218, 7.098], [1.154, 6.886, 7.098], [3.848, 8.886, 7.098], [6.541, 10.885, 7.098], [1.539, 3.554, 7.098], [4.232, 5.554, 7.098], [6.926, 7.553, 7.098], [-5.002, 9.552, 7.098], [1.924, 0.222, 7.098], [4.617, 2.221, 7.098], [7.31, 4.221, 7.098], [10.004, 6.22, 7.098], [7.695, 0.889, 7.098], [10.388, 2.888, 7.098], [-1.539, 4.887, 7.098], [13.466, 1.555, 7.098]]}}], "notes_on_the_results": {"notes": ["in the first cell, the contact's top layer has distorted, by up to 0.08 Å, as in a charge density wave that fits this cell or by the sheet's pull, while the slab's bottom was held flat, so the barriers and the step in the vacuum level include any change that this makes in the contact", "in the second cell, the contact's top layer has distorted, by up to 0.08 Å, as in a charge density wave that fits this cell or by the sheet's pull, while the slab's bottom was held flat, so the barriers and the step in the vacuum level include any change that this makes in the contact"]}, "run_times": ["starting structure from the learned potential PET-MAD, 2 runs (135 to 162 atoms): 53 to 71 s each on 16 vCPUs (AMD EPYC).", "r²SCAN+rVV10 relaxation in our DFT code, 2 runs (135 to 162 atoms): 2,786 to 4,282 s each on 60 vCPUs (Intel Xeon).", "r²SCAN+rVV10 single point in our DFT code, 2 runs (135 to 162 atoms): 157 to 204 s each on 60 vCPUs (AMD EPYC, Intel Xeon).", "r²SCAN+rVV10 single points on the whole and its two parts in our DFT code, 2 runs (135 to 162 atoms): 151 to 366 s each on 60 vCPUs (AMD EPYC, Intel Xeon)."]}